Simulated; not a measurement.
{"formula": "CdIn2O4", "space_group": "Fd-3m", "property": "relaxed structure and ground state", "method": {"name": "r²SCAN+D3", "program": "dft", "in_general": "The crystal is relaxed with density functional theory in a plane-wave PAW code, using r²SCAN+D3, with spin. That is r²SCAN, a meta-GGA functional, with the D3(BJ) correction for dispersion forces. DFT starts from a learned potential's guess (PET-MAD or PET-OMat) where that lies near the starting structure, and from the starting structure too where the guess goes far. A few collinear magnetic orders are tried wherever a moment survives, and the relaxation keeps the starting symmetry unless such an order lowers it. All this is at 0 K, for perfectly ordered crystals, without zero-point energy, spin–orbit coupling or a Hubbard U. D3 adds an attraction between pairs of atoms, whose strength goes by their elements and their numbers of neighbours. It is used with Becke–Johnson damping and without its three-body term. D4 has one, but its pair terms differ too, since they depend on charges and have other fitted numbers. In the binding between layers, chains or molecules, that difference outweighed the triples in about half of 38 crystals that we compared. For some elements the pairs' strength can change abruptly with the number of neighbours, which put steps of up to 75 meV per atom in the energies of their measured crystals as we scaled the cells. Such steps turned up with Cr, Mn, Fe, Co, Ni, Ge, Mo, Tc, Ru, Pd, In, Sn, W, Re, Tl and Pb, though seldom with some of them.", "caveats": ["It is calculated as a normal spinel, with all the Cd on the tetrahedral sites. Real samples can be partly inverted."]}, "notes": ["The dispersion term of r²SCAN+D3 can change abruptly with an atom's number of neighbours. As we scaled measured crystals' cells, this put steps of up to 5 meV per atom in the energies of some with In. We didn't check this crystal or its elements' references for such a step. One could make its cell and energy wrong."], "structure": {"origin_choice": 2, "cell": {"a": 9.175}, "sites": [["Cd", "8a", 0.125, 0.125, 0.125], ["In", "16d", 0.5, 0.5, 0.5], ["O", "32e", 0.263, 0.263, 0.263]], "relaxed_in": "r²SCAN+D3", "starting_structure": "a measured one from the Crystallography Open Database", "before_relaxation": {"space_group": "Fd-3m", "origin_choice": 2, "cell": {"a": 9.166}, "sites": [["Cd", "8a", 0.125, 0.125, 0.125], ["In", "16d", 0.5, 0.5, 0.5], ["O", "32e", 0.26, 0.26, 0.26]]}}, "values": {"volume_Å3_per_atom": 13.79, "density_g_per_cm3": 6.98, "formation_energy_eV_per_atom": -1.727, "band_gap_eV": 1.6, "least_direct_gap_eV": 1.67, "magnetic_order": "none"}, "measured": ["Measured at an unlisted temperature: a = 9.166 Å (Zeitschrift für Kristallographie 140, 410, 1974; COD 8104161). The relaxed volume is 0.3% larger. In the measured cell, the relaxed fractional coordinates put every atom within 0.05 Å of its measured place."], "notes_on_the_results": {"notes": ["Relaxed CdIn₂O₄: space group Fd-3m, 14 atoms in the primitive cell, 13.79 Å³ per atom, 6.98 g/cm³", "Neighbours: Cd has 4 O at 2.19 Å [CdO₄ tetrahedron]. In has 6 O at 2.18 Å [InO₆ octahedron, angles 84 to 96°]. O has 3 In at 2.18 Å and 1 Cd at 2.19 Å. The shortest In–In distance is 3.24 Å, Cd–In 3.80 Å and Cd–Cd 3.97 Å.", "Formation energy: −1.727 eV per atom, from hcp Cd (space group P6_3/mmc), fcc In (space group Fm-3m, not its usual form) and O₂ molecules.", "Magnetism: no moments survive from a start with parallel spins.", "Band gap (r²SCAN+D3): 1.60 eV, indirect, from L to Γ. The least direct gap is 1.67 eV, at Γ."]}, "run_times": {"this_calculation": ["r²SCAN+D3 single point, 2 runs (14 atoms): 5 s (6×6×6 k-mesh) and 10 s (4×4×4 k-mesh, spin-polarised) on 4 vCPUs.", "r²SCAN+D3 relaxation (14 atoms, 4×4×4 k-mesh, 5 steps): 6 s on 4 vCPUs (AMD EPYC).", "r²SCAN+D3 single point with band energies, 2 runs (14 atoms, 4×4×4 k-mesh): 9 s (bands at 16 k-points) and 12 s (bands at 32 k-points) on 4 vCPUs (Intel Xeon).", "s-dftd3, D3 dispersion energies at several volumes (14 atoms): 1 s on 4 vCPUs (Intel Xeon).", "Together these used 2.9 vCPU-minutes."]}}